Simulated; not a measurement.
{"formula": "Mg2VRh3", "space_group": "P4/mmm", "property": "Bader charges", "method": {"name": "r²SCAN, with Bader's analysis of the density", "program": "our DFT code", "known_error": "In our tests on over 100 crystals, our DFT code's and VASP's mean charges of an element differed by 0.01 e in the median, and by about 0.3 e at most, in perchlorates, where our DFT code's match a calculation with all the electrons."}, "notes": ["Sites are numbered by element in the order of the structure's list, and are given only where an element's atoms differ by 0.05 e or more.", "A Bader charge is not an oxidation state: in a salt it's usually smaller, and in an alloy it also counts how the atoms share the space.", "Our own script averages the atoms' charges, and gives any maximum of the density on a bond between two like atoms of a non-metal or metalloid to those atoms.", "Electrons between the atoms, as in an electride, count as an atom's unless the density has a maximum there.", "The remaining notes are on the crystal's structure and ground state.", "r²SCAN can give a metal moments that are too large, or that the real one lacks, and can choose the wrong order."], "caution": "The crystal's structure or ground state is in some doubt; see the notes after the results.", "structure": {"cell": {"a": 3.036, "c": 9.314}, "sites": [["Mg", "2g", 0, 0, 0.3364], ["V", "1a", 0, 0, 0], ["Rh", "1d", 0.5, 0.5, 0.5], ["Rh", "2h", 0.5, 0.5, 0.1543]], "relaxed_in": "r²SCAN", "starting_structure": "a calculated one from the Alexandria database"}, "values": {"mean_charges_e": {"Mg": 1.58, "V": 1.22, "Rh": -1.46}, "charges_of_unlike_sites_e": {"Rh1": -1.72, "Rh2": -1.33}, "mean_basin_volumes_Å3": {"Mg": 5.1, "V": 9.5, "Rh": 22.0}}, "ground_state": {"method": "r²SCAN", "program": "our DFT code", "energy_above_hull_meV_per_atom": 39, "magnetic_order": "antiferromagnetic", "kind_of_order_is_decided_in_this_method": false}, "notes_on_the_results": {"notes": ["The remaining notes are on the crystal's structure and ground state.", "The crystal lies 39 meV per atom above another structure of this formula, one built by analogy with a form of Mg₂TiRh₃, in space group Cmmm.", "The magnetic order is undecided, since the lowest states are too close to rank with confidence."]}, "run_times": {"this_property": ["Our DFT code, r²SCAN single point with Bader charges (12 atoms, 512 k-points, spin-polarised): 26 s on 16 vCPUs (AMD EPYC)."]}}